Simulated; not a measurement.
{"series": "Binding of HO₂⁻, to give M(II) with 1 × peroxide, at a net charge of +1", "what_changes": "the element M", "about": "These values are gathered from the members' own records, and the series may have further members that aren't given here. A pair of members is compared in the methods that have both. The methods disagree on it if two put it in opposite orders, each by more than any stated margin, and it's otherwise too close to tell if one is within that margin. Signs are counted likewise. A percentage is null where the mean size is within the margin. Agreement between methods doesn't show that they're right.", "quantities": [{"quantity": "log₁₀ K of binding, with 12 outer waters", "methods_and_checks": ["Single points in def2-TZVPD and SMD water, with any CCSD(T) in a local approximation (DLPNO) and near its basis limit, on B3LYP-D4's structures and vibrations of the lowest forms that a learned potential proposed, at 25 °C. Any CCSD(T) has ωB97M-V's outer waters. All methods share their arrangements, which scatter by about 6 kJ/mol a solute, so small differences between members may be chance. Against 553 binding constants that were measured, or follow from measured constants, ωB97M-V's values with 12 outer waters were 2.5 powers of ten off on average (50% of their mean size), with a mean error of +1.8. The other methods' average misses were: PBE0-D3(BJ) 3.3, r²SCAN-D4 2.9, CCSD(T) 2.5 (on 131). Between like-charged cases that differ only in the ion or the ligand, the 2741 changes were off by 67% of their measured mean size, and 92% of the 1754 of a power of ten or more had the right sign. Within one oxidation state, the 2708 changes were off by 67% of their measured mean size, and 92% of the 1736 of a power of ten or more had the right sign. The check of ωB97M-V, whose marks were 2 powers of ten, 50% and 85%, was missed."], "members": [{"member": "Mg", "note": "[Mg(H₂O)₆]²⁺ + HO₂⁻ ⇌ [Mg(HO₂)(H₂O)₅]⁺ + H₂O.", "ωB97M-V": 3.3, "PBE0-D3(BJ)": 3.2, "r²SCAN-D4": 2.7}, {"member": "Ca", "note": "[Ca(H₂O)₈]²⁺ + HO₂⁻ ⇌ [Ca(HO₂)(H₂O)₆]⁺ + 2 H₂O.", "ωB97M-V": 3.9, "PBE0-D3(BJ)": 3.8, "r²SCAN-D4": 3.3}, {"member": "Mn", "note": "[Mn(H₂O)₆]²⁺ + HO₂⁻ ⇌ [Mn(HO₂)(H₂O)₅]⁺ + H₂O.", "ωB97M-V": 3.3, "PBE0-D3(BJ)": 3.0, "r²SCAN-D4": 3.1}, {"member": "Co", "note": "[Co(H₂O)₆]²⁺ + HO₂⁻ ⇌ [Co(HO₂)(H₂O)₅]⁺ + H₂O.", "ωB97M-V": 5.6, "PBE0-D3(BJ)": 5.9, "r²SCAN-D4": 6.7}, {"member": "Ni", "note": "[Ni(H₂O)₆]²⁺ + HO₂⁻ ⇌ [Ni(HO₂)(H₂O)₅]⁺ + H₂O.", "ωB97M-V": 5.6, "PBE0-D3(BJ)": 5.6, "r²SCAN-D4": 5.8}, {"member": "Cu", "note": "[Cu(H₂O)₆]²⁺ + HO₂⁻ ⇌ [Cu(HO₂)(H₂O)₄]⁺ + 2 H₂O.", "ωB97M-V": 7.2, "PBE0-D3(BJ)": 9.1, "r²SCAN-D4": 9.4}, {"member": "Zn", "note": "[Zn(H₂O)₆]²⁺ + HO₂⁻ ⇌ [Zn(HO₂)(H₂O)₅]⁺ + H₂O.", "ωB97M-V": 4.2, "PBE0-D3(BJ)": 4.7, "r²SCAN-D4": 4.0, "CCSD(T)": 5.2}, {"member": "Cd", "note": "[Cd(H₂O)₇]²⁺ + HO₂⁻ ⇌ [Cd(HO₂)(H₂O)₅]⁺ + 2 H₂O. Its record lists a doubt.", "ωB97M-V": 3.6, "PBE0-D3(BJ)": 5.6, "r²SCAN-D4": 3.9, "CCSD(T)": 5.3}, {"member": "Ba", "note": "[Ba(H₂O)₉]²⁺ + HO₂⁻ ⇌ [Ba(HO₂)(H₂O)₈]⁺ + H₂O.", "ωB97M-V": 0.5, "PBE0-D3(BJ)": 1.0, "r²SCAN-D4": 0.5}, {"member": "Pb", "note": "[Pb(H₂O)₆]²⁺ + HO₂⁻ ⇌ [Pb(HO₂)(H₂O)₅]⁺ + H₂O.", "ωB97M-V": 4.5, "PBE0-D3(BJ)": 3.2, "r²SCAN-D4": 4.2}], "agreement": {"margin": 0.5, "all methods": {"on_each_member's_sign": {"agree": 9, "disagree": 0, "too_close_to_tell": 1}, "on_each_pair's_order": {"agree": 30, "disagree": 3, "too_close_to_tell": 12}}, "PBE0-D3(BJ) against ωB97M-V": {"on_each_member's_sign": {"agree": 9, "disagree": 0, "too_close_to_tell": 1}, "on_each_pair's_order": {"agree": 31, "disagree": 3, "too_close_to_tell": 11}, "mean_difference": 0.34, "mean_absolute_difference_as_percent_of_the_mean_size": 16.8, "mean_absolute_difference_in_changes_between_members_as_percent_of_their_mean_size": 55.2}, "r²SCAN-D4 against ωB97M-V": {"on_each_member's_sign": {"agree": 9, "disagree": 0, "too_close_to_tell": 1}, "on_each_pair's_order": {"agree": 35, "disagree": 0, "too_close_to_tell": 10}, "mean_difference": 0.19, "mean_absolute_difference_as_percent_of_the_mean_size": 13.7, "mean_absolute_difference_in_changes_between_members_as_percent_of_their_mean_size": 45.7}, "CCSD(T) against ωB97M-V": {"on_each_member's_sign": {"agree": 2, "disagree": 0}, "on_each_pair's_order": {"agree": 0, "disagree": 0, "too_close_to_tell": 1}, "mean_difference": 1.35, "mean_absolute_difference_as_percent_of_the_mean_size": 34.6, "mean_absolute_difference_in_changes_between_members_as_percent_of_their_mean_size": 116.7}}}, {"quantity": "log₁₀ K of binding, with no outer waters", "methods_and_checks": ["Single points in def2-TZVPD and SMD water, with any CCSD(T) in a local approximation (DLPNO) and near its basis limit, on B3LYP-D4's structures and vibrations of the lowest forms that a learned potential proposed, at 25 °C. Each species' form was chosen by ωB97M-V, allowing for outer waters, and so needn't be its lowest without them, or in another method. Against 553 binding constants that were measured, or follow from measured constants, ωB97M-V's values with no outer waters were 9.3 powers of ten off on average (185% of their mean size), with a mean error of +9.3. The other methods' average misses were: PBE0-D3(BJ) 10.0, r²SCAN-D4 10.1, LC-ωPBE-D3(BJ) 10.4, CCSD(T) 9.1 (on 188). Between like-charged cases that differ only in the ion or the ligand, the 2741 changes were off by 121% of their measured mean size, and 93% of the 1754 of a power of ten or more had the right sign. Within one oxidation state, the 2708 changes were off by 120% of their measured mean size, and 93% of the 1736 of a power of ten or more had the right sign. The check of ωB97M-V, whose marks were 2 powers of ten, 50% and 85%, was missed."], "members": [{"member": "Mg", "note": "[Mg(H₂O)₆]²⁺ + HO₂⁻ ⇌ [Mg(HO₂)(H₂O)₅]⁺ + H₂O.", "ωB97M-V": 7.2, "PBE0-D3(BJ)": 7.3, "r²SCAN-D4": 7.9, "LC-ωPBE-D3(BJ)": 6.8}, {"member": "Ca", "note": "[Ca(H₂O)₉]²⁺ + HO₂⁻ ⇌ [Ca(HO₂)(H₂O)₆]⁺ + 3 H₂O.", "ωB97M-V": 10.5, "PBE0-D3(BJ)": 11.2, "r²SCAN-D4": 11.0, "LC-ωPBE-D3(BJ)": 11.5}, {"member": "Mn", "note": "[Mn(H₂O)₆]²⁺ + HO₂⁻ ⇌ [Mn(HO₂)(H₂O)₅]⁺ + H₂O.", "ωB97M-V": 9.2, "PBE0-D3(BJ)": 9.6, "r²SCAN-D4": 10.8, "LC-ωPBE-D3(BJ)": 9.0}, {"member": "Co", "note": "[Co(H₂O)₆]²⁺ + HO₂⁻ ⇌ [Co(HO₂)(H₂O)₅]⁺ + H₂O.", "ωB97M-V": 11.0, "PBE0-D3(BJ)": 11.5, "r²SCAN-D4": 14.3, "LC-ωPBE-D3(BJ)": 11.1}, {"member": "Ni", "note": "[Ni(H₂O)₆]²⁺ + HO₂⁻ ⇌ [Ni(HO₂)(H₂O)₅]⁺ + H₂O.", "ωB97M-V": 11.0, "PBE0-D3(BJ)": 11.5, "r²SCAN-D4": 13.2, "LC-ωPBE-D3(BJ)": 11.1}, {"member": "Cu", "note": "[Cu(H₂O)₆]²⁺ + HO₂⁻ ⇌ [Cu(HO₂)(H₂O)₄]⁺ + 2 H₂O.", "ωB97M-V": 16.0, "PBE0-D3(BJ)": 17.6, "r²SCAN-D4": 20.6, "LC-ωPBE-D3(BJ)": 18.0}, {"member": "Zn", "note": "[Zn(H₂O)₆]²⁺ + HO₂⁻ ⇌ [Zn(HO₂)(H₂O)₅]⁺ + H₂O.", "ωB97M-V": 9.6, "PBE0-D3(BJ)": 9.9, "r²SCAN-D4": 10.8, "LC-ωPBE-D3(BJ)": 9.4, "CCSD(T)": 10.6}, {"member": "Cd", "note": "[Cd(H₂O)₇]²⁺ + HO₂⁻ ⇌ [Cd(HO₂)(H₂O)₅]⁺ + 2 H₂O. Its record lists a doubt.", "ωB97M-V": 9.7, "PBE0-D3(BJ)": 11.1, "r²SCAN-D4": 10.7, "LC-ωPBE-D3(BJ)": 10.6, "CCSD(T)": 11.4}, {"member": "Ba", "note": "[Ba(H₂O)₉]²⁺ + HO₂⁻ ⇌ [Ba(HO₂)(H₂O)₈]⁺ + H₂O.", "ωB97M-V": 4.5, "PBE0-D3(BJ)": 5.7, "r²SCAN-D4": 6.6, "LC-ωPBE-D3(BJ)": 4.4}, {"member": "Pb", "note": "[Pb(H₂O)₆]²⁺ + HO₂⁻ ⇌ [Pb(HO₂)(H₂O)₄]⁺ + 2 H₂O.", "ωB97M-V": 11.7, "PBE0-D3(BJ)": 12.5, "r²SCAN-D4": 13.3, "LC-ωPBE-D3(BJ)": 11.9, "CCSD(T)": 13.8}], "agreement": {"margin": 0.5, "all methods": {"on_each_member's_sign": {"agree": 10, "disagree": 0}, "on_each_pair's_order": {"agree": 31, "disagree": 1, "too_close_to_tell": 13}}, "PBE0-D3(BJ) against ωB97M-V": {"on_each_member's_sign": {"agree": 10, "disagree": 0}, "on_each_pair's_order": {"agree": 36, "disagree": 0, "too_close_to_tell": 9}, "mean_difference": 0.75, "mean_absolute_difference_as_percent_of_the_mean_size": 7.5, "mean_absolute_difference_in_changes_between_members_as_percent_of_their_mean_size": 17.7}, "r²SCAN-D4 against ωB97M-V": {"on_each_member's_sign": {"agree": 10, "disagree": 0}, "on_each_pair's_order": {"agree": 34, "disagree": 1, "too_close_to_tell": 10}, "mean_difference": 1.88, "mean_absolute_difference_as_percent_of_the_mean_size": 18.7, "mean_absolute_difference_in_changes_between_members_as_percent_of_their_mean_size": 42.8}, "LC-ωPBE-D3(BJ) against ωB97M-V": {"on_each_member's_sign": {"agree": 10, "disagree": 0}, "on_each_pair's_order": {"agree": 36, "disagree": 0, "too_close_to_tell": 9}, "mean_difference": 0.34, "mean_absolute_difference_as_percent_of_the_mean_size": 5.2, "mean_absolute_difference_in_changes_between_members_as_percent_of_their_mean_size": 24.4}, "CCSD(T) against ωB97M-V": {"on_each_member's_sign": {"agree": 3, "disagree": 0}, "on_each_pair's_order": {"agree": 2, "disagree": 0, "too_close_to_tell": 1}, "mean_difference": 1.6, "mean_absolute_difference_as_percent_of_the_mean_size": 15.5, "mean_absolute_difference_in_changes_between_members_as_percent_of_their_mean_size": 52.4}}}, {"quantity": "the product's shortest bond from the centre to that ligand, in Å", "methods_and_checks": ["B3LYP-D4 in C-PCM water, with no outer waters. Each species' form was chosen by ωB97M-V, allowing for outer waters, and so needn't be its lowest without them, or in another method."], "members": [{"member": "Mg", "note": "In [Mg(HO₂)(H₂O)₅]⁺.", "B3LYP-D4": 2.02}, {"member": "Ca", "note": "In [Ca(HO₂)(H₂O)₆]⁺.", "B3LYP-D4": 2.292}, {"member": "Mn", "note": "In [Mn(HO₂)(H₂O)₅]⁺.", "B3LYP-D4": 2.076}, {"member": "Co", "note": "In [Co(HO₂)(H₂O)₅]⁺.", "B3LYP-D4": 1.951}, {"member": "Ni", "note": "In [Ni(HO₂)(H₂O)₅]⁺.", "B3LYP-D4": 1.998}, {"member": "Cu", "note": "In [Cu(HO₂)(H₂O)₄]⁺.", "B3LYP-D4": 1.911}, {"member": "Zn", "note": "In [Zn(HO₂)(H₂O)₅]⁺.", "B3LYP-D4": 2.01}, {"member": "Cd", "note": "In [Cd(HO₂)(H₂O)₅]⁺.", "B3LYP-D4": 2.213}, {"member": "Ba", "note": "In [Ba(HO₂)(H₂O)₈]⁺.", "B3LYP-D4": 2.907}, {"member": "Pb", "note": "In [Pb(HO₂)(H₂O)₄]⁺.", "B3LYP-D4": 2.306}]}]}